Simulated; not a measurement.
{"formula": "BaNi2(PO4)2", "space_group": "R-3", "property": "effective masses", "method": {"name": "r²SCAN+U without spin–orbit coupling or phonons, as the bare bands' conductivity masses, averaged over each edge's carriers at 300 K", "program": "The DFT code and BoltzTraP2 26.3.1"}, "notes": ["A carrier's mass is the harmonic mean over directions.", "The distance to the next band is the least at one k-point, among the states within 0.1 eV of the edge.", "The moments are held in their order, which a real crystal may have lost at 300 K. Another order, even of nearly the same energy, can halve or double a heavy mass.", "Values are capped at 50 mₑ. A heavier mass is only rough, and the interpolation's noise can make it far too light.", "These masses can depend strongly on the U, and with the same U two codes differed by a quarter in one of our tests. Real carriers in such a crystal may hop as small polarons, which are left out.", "Coordinates of k are in the reciprocal axes of the conventional cell.", "The remaining notes are on the crystal's structure and ground state.", "In our tests on oxides of divalent Mn or Ni, the gap in r²SCAN with a U was mostly too narrow, by up to 1.8 eV.", "r²SCAN+U can choose the wrong magnetic order, or give one to a crystal that really has none."], "caution": "Some of these results are doubtful; see the notes after them.", "values": {"electron_mass_mₑ": 49, "electron_masses_by_direction_mₑ": {"in the ab plane": 34, "along c": "over 50"}, "electron_density_of_states_mass_mₑ": 30, "effective_density_of_conduction_states_at_300_K_per_cm3": 4.2e+21, "conduction_bottom_at": "near k = (0.65, −0.33, 0.28)", "distance_to_the_next_conduction_band_of_its_spin_eV": 0.0, "hole_mass_mₑ": 4.9, "hole_masses_by_direction_mₑ": {"in the ab plane": 3.3, "along c": "over 50"}, "hole_density_of_states_mass_mₑ": 11, "effective_density_of_valence_states_at_300_K_per_cm3": 8.6e+20, "valence_top_at": "near k = (0.65, −0.33, 0.28)", "distance_to_the_next_valence_band_of_its_spin_eV": 0.0}, "structure": {"cell": {"a": 4.808, "c": 23.379}, "sites": [["Ba", "3a", 0, 0, 0], ["Ni", "6c", 0, 0, 0.1688], ["P", "6c", 0, 0, 0.4268], ["O", "6c", 0, 0, 0.362], ["O", "18f", 0.0088, 0.3111, 0.5517]], "relaxed_in": "r²SCAN+U (U = 2.4 eV on Ni)", "starting_structure": "a measured one from the Crystallography Open Database"}, "ground_state": {"method": "r²SCAN+U", "program": "dft", "energy_above_hull_meV_per_atom": 0, "magnetic_order": "antiferromagnetic"}, "notes_on_the_results": {"notes": ["Electrons, whose edge lies at a point near k = (0.65, −0.33, 0.28): 33.5 mₑ in the ab plane and 500 along c, with a harmonic mean of 48.6. Their density-of-states mass, with all bands and valleys, is 30.3 mₑ. At the edge's own wavevector, the next band of its spin lies 0.15 eV higher. Among the states within 0.1 eV of the edge, that vertical distance falls to zero.", "Holes, whose edge lies at a point near k = (0.65, −0.33, 0.28): 3.34 mₑ in the ab plane and 75 along c, with a harmonic mean of 4.90. Their density-of-states mass, with all bands and valleys, is 10.5 mₑ. At the edge's own wavevector, the next band of its spin lies 0.17 eV lower. Among the states within 0.1 eV of the edge, that vertical distance falls to zero."], "on_the_method": {"known_error": "We have no test on magnets or on bands as narrow as its electrons' and holes', whose masses depend strongly on the functional and the U, and whose real carriers often hop as small polarons."}}, "run_times": {"this_property": ["r²SCAN+U single point with band energies, 6 runs (13 atoms, 256 k-points, spin-polarised): from 24 s (bands at 68 k-points) to 55 s (bands at 320 k-points) on 16 vCPUs, summing to 3.5 min.", "BoltzTraP2, band interpolation and Boltzmann transport (13 atoms, 12 bands, 365 irreducible k-points): 9 s on 4 vCPUs (AMD EPYC).", "Together these used 56 vCPU-minutes."]}}